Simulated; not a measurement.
{"material": "amorphous Zr₆₇Y₂₆Si₇ oxynitride with 36% N", "nominal_atomic_percent": {"N": 22.07, "O": 39.24, "Si": 2.71, "Y": 10.06, "Zr": 25.92}, "how_its_cells_were_made": "The learned potential PET-MAD-S 1.6 cooled 6 melts of about 100 atoms (starting temperature 3900 to 4400 K) at 87 to 290 K/ps, with its pressure corrected to DFT's, to 45% of their starting temperature, and then to 300 K in a few ps. VASP, in r²SCAN+rVV10 without spin, then relaxed each glass's atoms and volume at 0 K. Springs kept the hot anions from pairing. So fast a quench leaves more disorder than a real glass has, and the composition may really crystallise or unmix.", "cell": "Number 5 of 6. One cell's values scatter about the glass's.", "atoms_in_the_cell": {"N": 22, "O": 40, "Si": 3, "Y": 10, "Zr": 26}, "structure": {"method": "A learned potential's quench, last relaxed in r²SCAN+rVV10 by our DFT code.", "cubic_cell_side_angstrom": 11.008, "positions_angstrom": {"N": [[8.88, 9.93, 4.65], [3.98, 5.89, 4.36], [7.06, 4.37, 7.04], [1.48, 7.52, 1.49], [1.33, 2.91, 9.16], [2.77, 2.27, 1.26], [6.2, 7.01, 5.7], [10.41, 8.7, 9.6], [0.33, 0.99, 6.03], [4.89, 5.14, 0.9], [5.62, 1.03, 3.5], [8.98, 6.82, 5.43], [9.12, 0.42, 8.56], [0.77, 1.24, 3.33], [9.03, 2.08, 3.33], [6.43, 9.33, 3.8], [1.05, 10.33, 8.18], [3.64, 3.09, 3.89], [1.79, 6.3, 5.96], [1.08, 3.78, 4.98], [10.09, 1.38, 0.16], [8.59, 1.39, 5.87]], "O": [[4.02, 7.94, 2.16], [6.24, 8.21, 0.85], [6.85, 9.49, 7.37], [6.35, 2.0, 8.27], [3.97, 2.91, 6.72], [1.44, 8.95, 3.71], [4.55, 10.32, 0.91], [8.17, 4.08, 1.51], [0.25, 9.28, 5.83], [9.42, 5.58, 10.62], [10.73, 6.14, 7.79], [6.26, 3.78, 4.28], [3.84, 5.3, 7.59], [8.87, 7.58, 1.84], [3.7, 8.19, 10.66], [8.5, 9.93, 10.97], [4.21, 9.37, 7.77], [6.5, 10.61, 9.66], [10.76, 3.68, 2.02], [6.41, 4.43, 9.9], [4.11, 3.39, 9.83], [7.6, 7.24, 9.5], [2.54, 5.16, 2.37], [3.8, 8.52, 4.85], [3.62, 0.64, 8.85], [6.54, 6.01, 3.02], [5.82, 0.49, 5.94], [3.22, 10.83, 3.14], [0.26, 6.43, 3.78], [2.15, 7.69, 8.43], [9.76, 3.83, 6.59], [10.6, 9.79, 1.89], [7.98, 0.22, 2.04], [8.88, 3.27, 9.31], [1.29, 5.58, 10.54], [5.72, 2.37, 0.62], [9.2, 8.77, 7.32], [1.81, 10.82, 10.72], [9.23, 4.52, 4.06], [3.11, 0.32, 5.73]], "Si": [[4.69, 8.7, 0.85], [9.19, 3.65, 2.66], [5.27, 3.81, 10.94]], "Y": [[8.65, 5.55, 8.57], [3.93, 7.4, 6.76], [7.82, 1.23, 10.51], [10.58, 7.28, 0.31], [1.69, 5.31, 8.45], [2.03, 1.49, 7.3], [10.27, 8.35, 3.75], [10.55, 3.59, 10.7], [1.9, 9.69, 1.66], [7.33, 5.96, 0.72]], "Zr": [[10.12, 0.77, 2.05], [2.77, 6.28, 0.67], [5.37, 3.9, 8.08], [7.72, 8.47, 5.79], [2.72, 9.63, 9.13], [4.43, 1.13, 1.9], [1.7, 3.09, 2.86], [10.71, 10.76, 9.82], [8.29, 2.55, 7.52], [7.78, 9.27, 1.72], [1.46, 10.8, 4.7], [4.66, 10.39, 4.56], [7.45, 5.38, 5.15], [2.18, 7.01, 3.69], [8.07, 9.13, 9.1], [10.32, 2.46, 5.01], [10.81, 5.53, 5.57], [0.26, 8.28, 7.67], [7.67, 0.53, 4.15], [9.77, 10.78, 6.61], [4.77, 4.64, 2.93], [2.65, 1.9, 10.28], [5.54, 10.98, 7.99], [2.93, 4.54, 5.57], [5.15, 2.36, 5.05], [5.45, 7.51, 3.84]]}}, "density": {"method": "The volume that VASP's r²SCAN+rVV10 gave after the learned potential's quench.", "known_error": "It was 4% from the measured density (root mean square) in 45 oxide glasses and dense films.", "g_per_cm3": 5.34}, "thermal_conductivity": {"method": "Calculated by the harmonic theory of Allen and Feldman, in r²SCAN+rVV10 without spin, by our plane-wave PAW DFT code. That relaxed the cell's atoms again at its volume, to 0.003 eV/Å, and found its force constants by perturbation theory, at 500 eV and Γ. They were interpolated to 4×4×4 wavevectors, with the long-ranged forces of the Born charges. A mode's diffusivity sums its couplings to the others by the heat flux, and we gave that sum's delta function a Gaussian's standard deviation of 1.1 meV, which is four spacings of the lower half of the modes. The modes have Bose–Einstein statistics, and the structure is frozen at every temperature. Anharmonicity, the long free paths of sound waves, any electrons' heat and a film's interfaces are left out.", "known_error": "It usually reads low, and it failed its check on films. For about 55 bulk oxide glasses at room temperature, it gave a median 0.8 of the measured value, and 0.65 to 1.1 for eight in ten. About a quarter of those were measured as diffusivities, which we multiplied by our own heat capacities. For 19 oxide and nitride films the median was 0.8 too, but that range was 0.5 to 1.6, and it predicted the changes between one laboratory's films no better than assuming none. In–Zn and In–Ga–Zn oxides read 0.45 to 0.75, and no oxide of Hf or Zr could be checked. Other temperatures are nearly unchecked, and the cold values can be much lower still, as Si₃N₄'s was at 100 K.", "cautions": ["Some of these results are doubtful; see the notes after them."], "at_300_k_w_per_m_k": 0.928, "along_x_y_and_z_at_300_k_w_per_m_k": [0.915, 0.946, 0.923], "by_temperature_w_per_m_k": {"100 K": 0.464, "150 K": 0.649, "200 K": 0.777, "250 K": 0.866, "300 K": 0.928, "400 K": 1.0, "500 K": 1.04, "600 K": 1.07}, "notes_on_the_results": {"cautions": ["In this cell, the Bragg reflections are near or over our limit for a glass, so there may be some crystalline order."]}}, "dielectric_response": {"method": "Perturbation theory in r²SCAN+rVV10 by our DFT code, on a shifted 2×2×2 mesh, with the ions' part from the harmonic modes at Γ. One soft mode can dominate that part in a cell.", "known_error": "These weren't themselves checked against measurements. In 356 oxide cells both constants were a median 2% above those of a method in VASP, whose static constant erred by about 25% against measured oxides. That one was 1.6 to 1.8 times too high for five of nine films with much La or Zr, and only 0.4 to 0.6 of the four highest measured constants, those of Nb₂O₅, SrTa₂O₆, LaLuO₃ and a bismuth borate.", "electronic_dielectric_constant": 5.53, "static_dielectric_constant": 25.0, "mean_born_charges_e": {"N": -3.23, "O": -2.56, "Si": 3.52, "Y": 3.98, "Zr": 4.74}}, "notes_on_the_results": {"remarks": ["2 of the 6 melts showed Bragg peaks at first, and ended amorphous only when cooled again, faster."]}, "run_times": ["r²SCAN+rVV10 relaxation, perturbation theory with a field and Allen–Feldman sums in our DFT code (101 atoms): 646 s on 16 vCPUs (AMD EPYC)."]}